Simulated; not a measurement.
{"formula": "Rb2MnSe3", "space_group": "Cmcm", "property": "orbital make-up of the electronic states", "method": {"name": "r²SCAN+rVV10, with Löwdin's projections of the states", "program": "our DFT code", "known_error": "In our tests on 61 crystals, our DFT code and VASP agreed within 0.05 eV on a centre and 1 point on a share nine times in ten, but another choice of orbitals often changes a share by 10 to 60% of itself, and typically moves a centre by 0.1 eV, or by 0.3 for an early metal's d and 0.7 for a metal's p."}, "notes": ["Our DFT code projects the states on free atoms' orbitals, made orthogonal by Löwdin's method, and our own script averages over energy, so counts and shares are approximate.", "A shell's centre is the mean energy of the middle 80% of its filled states, over all its element's atoms, and its marks are the means around their 10% and 90% points. Its count includes its share of the bonds, so a formally empty shell has one too.", "Energies are from the Fermi level, and states are counted down to −12 eV, or −17 for Rb 4p and Se 4p. A shell may have gaps between its marks, so its centre is a mean and needn't be a level. Weight in a distant band can pull a mark far out, and the centre too.", "Densities of states are of both spins, and are converged to about 5%, except beside narrow peaks and in dips. Those at the Fermi level are averaged over about 0.1 eV, so beside a steep edge they take in its tail.", "The empty d shell of Rb isn't projected on, though those of Ca, Sr and Ba are. So the other atoms' figures take in part of that weight, and can read up to about a fifth higher than they would beside one of those three.", "The rest of the states lies in shells that aren't named, such as most elements' outer s, or in no orbital, as between the atoms. Most metals' empty p shells aren't projected on, so their neighbours' counts and shares take in part of that weight.", "These states are calculated without spin–orbit coupling, which would split Rb 4p and Se 4p.", "The remaining notes are on the crystal's structure and ground state.", "r²SCAN+rVV10 can give a metal moments that are too large, or that the real one lacks, and can choose the wrong order."], "caution": "The crystal's structure or ground state is in some doubt; see the notes after the results.", "structure": {"cell": {"a": 12.313, "b": 9.064, "c": 6.514}, "sites": [["Rb", "8g", 0.1493, 0.1631, 0.25], ["Mn", "4c", 0, 0.5731, 0.25], ["Se", "4c", 0, 0.8352, 0.25], ["Se", "8e", 0.3639, 0, 0]], "relaxed_in": "r²SCAN+rVV10", "starting_structure": "a calculated one from the Alexandria database"}, "values": {"filled_shells": {"Rb 4p": {"electrons_per_atom": 6.0, "centre_eV": -11.04, "lower_mark_eV": -11.4, "upper_mark_eV": -10.9}, "Mn 3d": {"electrons_per_atom": 5.4, "centre_eV": -3.03, "lower_mark_eV": -4.3, "upper_mark_eV": -1.1}, "Se 4p": {"electrons_per_atom": 4.9, "centre_eV": -2.13, "lower_mark_eV": -4.2, "upper_mark_eV": -0.5}}, "states_at_the_fermi_level_per_eV_per_atom": 0.093, "mean_states_per_eV_per_atom_in_ranges_from_the_fermi_level": {"−1.5 to 0 eV": 0.7, "−0.3 to 0 eV": 0.43, "0 to 0.3 eV": 0.12, "0 to 1.5 eV": 0.21}, "shares_at_the_fermi_level_percent": {"Se 4p": 76, "Mn 3d": 19, "the rest": 5}, "states_at_the_fermi_level_per_eV_per_atom_of_its_element": {"Mn 3d": 0.11, "Se 4p": 0.14}}, "ground_state": {"method": "r²SCAN+rVV10", "program": "our DFT code", "energy_above_hull_meV_per_atom": 74, "magnetic_order": "ferromagnetic", "kind_of_order_is_decided_in_this_method": false}, "notes_on_the_results": {"notes": ["Within 1.5 eV of the Fermi level the density of states, per eV and atom and averaged over about 0.1 eV, is highest (1.13) at −0.60 eV. It stays above half of that from −1.03 to −0.18 eV. Within 1.5 eV of the Fermi level it is lowest (0.064) at +0.05 eV.", "The remaining notes are on the crystal's structure and ground state.", "The magnetic order is undecided, since the lowest states are too close to rank with confidence.", "The ground state's bands, in r²SCAN+rVV10, touch or overlap only slightly, and that functional can close a real gap."]}, "run_times": {"this_property": ["Our DFT code, r²SCAN+rVV10 single point with density of states (12 atoms, 150 k-points, 810-point k-mesh for the density of states, spin-polarised): 3.8 min on 16 vCPUs (Intel Xeon)."]}}